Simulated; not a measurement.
{"series": "Core levels after adsorption of fluorinating gases on Si(100)-(2×1), with one OH and one H on each dimer, and every OH on the same side of the row", "what_changes": "the gas", "about": "These values are gathered from the members' own records, and the series may have further members that aren't given here. A pair of members is compared in the methods that have both. The methods disagree on it if two put it in opposite orders, each by more than any stated margin, and it's otherwise too close to tell if one is within that margin. Signs are counted likewise. A percentage is null where the mean size is within the margin. Agreement between methods doesn't show that they're right.", "quantities": [{"quantity": "F 1s binding energy from the clean face's vacuum level, in eV", "methods_and_checks": ["Plane-wave PAW DFT in VASP 6.6.1, as the difference of total energies with and without a core hole, corrected on a surface for the hole's periodic images. Each functional takes the same structure, which r²SCAN+rVV10 in our DFT code relaxed, mostly from a learned potential's proposal. Each element's binding energies are tied to one measured line, so the functionals' agreement on their size shows little, and it's their changes between members that test them. The runs have a frozen core, and on our test molecules r²SCAN's 2p shifts of Al, Si, P and S were on average 6 to 7% larger than all-electron PySCF's, by up to 0.6 eV, and some metals' were off by as large a share or more. A small shift whose initial- and final-state parts nearly cancel can be off by a larger one. A member with unlike atoms of an element gives the sort that its note names. Unless the quantity names an element, that atom can be of another element from one member to the next, as the one that binds comes first. Outside metals each face has its own zero, its vacuum level, so a change of binding energy between faces includes that of their potentials, and spectra wouldn't show it as it stands. Members can differ in their site and coverage, and their own records have the known errors."], "members": [{"member": "HF", "note": "1s of F in HF (which has no bond to the surface), bonded to H", "r²SCAN": 690.91, "HSE06": 690.87, "PBEsol": 690.83}, {"member": "ClF3", "note": "1s of F in ClF3 (which has no bond to the surface), bonded to Cl; the mean of 2 at 688.67 and 1 at 689.09 in r²SCAN; its own record has a doubt. At least one line's energy was slow to settle, probably as electrons drifted into a level that the hole pulls down, so every functional's value may include some or all of that transfer.", "r²SCAN": 688.81, "HSE06": 688.94, "PBEsol": 688.81}], "agreement": {"margin": 0.1, "all methods": {"on_each_member's_sign": {"agree": 2, "disagree": 0}, "on_each_pair's_order": {"agree": 1, "disagree": 0}}, "HSE06 against r²SCAN": {"on_each_member's_sign": {"agree": 2, "disagree": 0}, "on_each_pair's_order": {"agree": 1, "disagree": 0}, "mean_difference": 0.045, "mean_absolute_difference_as_percent_of_the_mean_size": 0.0, "mean_absolute_difference_in_changes_between_members_as_percent_of_their_mean_size": 8.1}, "PBEsol against r²SCAN": {"on_each_member's_sign": {"agree": 2, "disagree": 0}, "on_each_pair's_order": {"agree": 1, "disagree": 0}, "mean_difference": -0.04, "mean_absolute_difference_as_percent_of_the_mean_size": 0.0, "mean_absolute_difference_in_changes_between_members_as_percent_of_their_mean_size": 3.8}}}, {"quantity": "shift of the named atom's line from the free molecule's, in eV", "methods_and_checks": ["Plane-wave PAW DFT in VASP 6.6.1, as the difference of total energies with and without a core hole, corrected on a surface for the hole's periodic images. Each functional takes the same structure, which r²SCAN+rVV10 in our DFT code relaxed, mostly from a learned potential's proposal. Each element's binding energies are tied to one measured line, so the functionals' agreement on their size shows little, and it's their changes between members that test them. The runs have a frozen core, and on our test molecules r²SCAN's 2p shifts of Al, Si, P and S were on average 6 to 7% larger than all-electron PySCF's, by up to 0.6 eV, and some metals' were off by as large a share or more. A small shift whose initial- and final-state parts nearly cancel can be off by a larger one. A member with unlike atoms of an element gives the sort that its note names. Unless the quantity names an element, that atom can be of another element from one member to the next, as the one that binds comes first. Outside metals each face has its own zero, its vacuum level, so a change of binding energy between faces includes that of their potentials, and spectra wouldn't show it as it stands. Members can differ in their site and coverage, and their own records have the known errors."], "members": [{"member": "HF", "note": "1s of F in HF (which has no bond to the surface), bonded to H; counted from free HF's F bonded to H", "r²SCAN": -3.4, "HSE06": -3.44, "PBEsol": -3.47}, {"member": "ClF3", "note": "2p3/2 of Cl in ClF3 (which has no bond to the surface), bonded to 3 F; counted from free ClF3's Cl bonded to 3 F; its own record has a doubt. Its energy was slow to settle, probably as electrons drifted into a level that the hole pulls down, so every functional's value may include some or all of that transfer.", "r²SCAN": -5.62, "HSE06": -5.18, "PBEsol": -5.68}], "agreement": {"margin": 0.1, "all methods": {"on_each_member's_sign": {"agree": 2, "disagree": 0}, "on_each_pair's_order": {"agree": 1, "disagree": 0}}, "HSE06 against r²SCAN": {"on_each_member's_sign": {"agree": 2, "disagree": 0}, "on_each_pair's_order": {"agree": 1, "disagree": 0}, "mean_difference": 0.2, "mean_absolute_difference_as_percent_of_the_mean_size": 5.3, "mean_absolute_difference_in_changes_between_members_as_percent_of_their_mean_size": 21.6}, "PBEsol against r²SCAN": {"on_each_member's_sign": {"agree": 2, "disagree": 0}, "on_each_pair's_order": {"agree": 1, "disagree": 0}, "mean_difference": -0.065, "mean_absolute_difference_as_percent_of_the_mean_size": 1.4, "mean_absolute_difference_in_changes_between_members_as_percent_of_their_mean_size": 0.5}}}]}